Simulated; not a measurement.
{"formula": "SrCu2GeS4", "space_group": "P3_221", "property": "elastic stiffness", "method": {"name": "r²SCAN, from the stresses under strains of about 1% with the atoms relaxed, at 0 K", "program": "our DFT code", "known_error": "In our tests of r²SCAN on semiconductors and insulators without moments, the bulk modulus was typically 6% from the measured one (167 crystals), and the shear modulus 4%, mostly too high (57)."}, "notes": ["The constants are the independent ones, in Voigt's notation, with x along a and y in the plane of a and b.", "The first three moduli are a polycrystal's, as Hill's means of Reuss's and Voigt's bounds, and they give the sound speeds and the Debye temperature. The hydrostatic bulk modulus is a single crystal's, in the limit of zero pressure. The minimum conductivity is Cahill's estimate of what vibrations alone would carry in the same solid fully disordered, at high temperature, and isn't the crystal's.", "An elastically stable crystal can still have unstable vibrations.", "The remaining notes are on the crystal's structure and ground state.", "r²SCAN puts Cu's and Ag's filled d levels too high, so such a compound's gap is typically 0.6 to 1.1 eV too narrow, and can close."], "values": {"bulk_modulus_GPa": 64.7, "shear_modulus_GPa": 33.0, "young_modulus_GPa": 84.6, "poisson_ratio": 0.28, "elastically_stable": true, "elastic_constants_GPa": {"C11": 107, "C12": 40.2, "C13": 43.6, "C33": 114, "C44": 32.3, "C14": -1.5}, "density_g_per_cm3": 4.17, "hydrostatic_bulk_modulus_GPa": 64.7, "bulk_modulus_bounds_GPa": [64.7, 64.7], "shear_modulus_bounds_GPa": [32.9, 33.0], "universal_anisotropy_index": 0.01, "bulk_over_shear_modulus": 1.96, "young_moduli_along_x_y_z_GPa": [84.4, 84.4, 87.8], "linear_compressibilities_along_x_y_z_per_TPa": [5.4, 5.4, 4.65], "longitudinal_sound_speed_km_per_s": 5.1, "transverse_sound_speed_km_per_s": 2.81, "mean_sound_speed_km_per_s": 3.13, "debye_temperature_K": 340, "minimum_lattice_thermal_conductivity_W_per_m_K": 0.79}, "measured": ["Measured on Cu2SrGeS4 (trigonal): density 4 g/cm³ (experimental density).", "Measured on Cu2SrGeS4 (trigonal): density 4.12 g/cm³ (from lattice parameters, X-ray).", "Measured on Cu2SrGeS4 (trigonal): density 4.12 g/cm³ (calculated from X-ray cell)."], "structure": {"cell": {"a": 6.138, "c": 15.208}, "sites": [["Sr", "3a", 0.4454, 0, "2/3"], ["Cu", "6c", 0.0752, 0.4237, 0.5782], ["Ge", "3b", 0.2854, 0, "1/6"], ["S", "6c", 0.0371, 0.5277, 0.948], ["S", "6c", 0.1022, 0.7674, 0.5022]], "relaxed_in": "r²SCAN", "starting_structure": "a measured one from the Crystallography Open Database"}, "ground_state": {"method": "r²SCAN", "program": "our DFT code", "energy_above_hull_meV_per_atom": 0, "magnetic_order": "none"}, "notes_on_the_results": {"notes": ["The remaining notes are on the crystal's structure and ground state.", "The crystal's relaxation began in space group P3_2 with 24 atoms in the primitive cell, and ended within 0.03 Å of the higher symmetry of space group P3_221.", "An estimate puts this formula's other structure higher. It rests on a stored DFT result in ABINIT's r²SCAN, shifted by a fit to the scale of our DFT code's r²SCAN. Only the shift depends on a structure that a learned potential relaxed."]}, "run_times": {"this_property": ["Our DFT code, r²SCAN relaxation in a fixed cell for the elastic constants (24 atoms, 50 k-points, 4 steps): 5 s on one H100 GPU.", "Our DFT code, r²SCAN relaxation in a fixed cell for the elastic constants, 3 runs (24 atoms, 50 k-points): from 54 s (5 steps) to 79 s (4 steps) on 16 vCPUs, summing to 3.2 min.", "Our DFT code, r²SCAN relaxation in a fixed cell for the elastic constants (24 atoms, 50 k-points, 1 step): 45 s on 4 vCPUs (Intel Xeon 6975P-C).", "Together these used 54 vCPU-minutes and 5 s of an H100."]}}